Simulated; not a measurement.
{"formula": "BaPtAuBiSb", "space_group": "P2_1/m", "property": "optical response and colour of a metal", "method": {"name": "r²SCAN+rVV10", "program": "dft", "known_error": "In our tests on 21 metals, its reflectance near 633 nm missed the measured one by 4 percentage points in the median, but by 19 to 28 in copper, TiN and AuAl₂, and in an earlier test by 38 in VN."}, "notes": ["The spectrum is that of independent particles, without local fields or spin–orbit coupling. The free electrons' damping isn't calculated, but taken as 0.1 eV. The transitions between bands are smeared by 0.1 eV, and their lifetimes, which would smooth peaks and dips, are left out.", "A reflectance is a flat surface's at normal incidence, and the colour is that of its mirror reflection in daylight. They and ε are means over polarisations. The film is free-standing and has that mean ε, and the sunlight is AM1.5G. The sphere is far smaller than the wavelength, and a value for a range is a mean over photon energy. The dip is the lowest clear local minimum from 390 to 750 nm, and its place is only rough.", "r²SCAN+rVV10 puts the filled d bands of Au too high, so any transitions from them begin too low, in a true metal by some tenths of an eV.", "The lowest plasmon is taken as the first energy at which ε₁ rises through zero with an ε₂ under 2, or under 5 if that zero is sharp. The strongest peak of energy loss can lie far higher. Over 8 eV ε₁ often grazes zero, so the plasmon can be many eV wide, and another zero could have counted. Its energy hasn't been tested against measurement."], "structure": {"cell": {"a": 4.904, "b": 4.895, "c": 10.82, "beta": 90.17}, "sites": [["Ba", "2e", 0.2486, 0.25, 0.2392], ["Pt", "2e", 0.2503, 0.25, 0.6263], ["Au", "2e", 0.7579, 0.25, -0.0002], ["Bi", "2e", 0.7498, 0.25, 0.5003], ["Sb", "2e", 0.2567, 0.25, 0.8673]], "relaxed_in": "r²SCAN+rVV10", "starting_structure": "a calculated one from the Open Quantum Materials Database"}, "values": {"unscreened_plasma_energy_of_free_electrons_eV": 4.0, "least_unscreened_plasma_energy_over_polarisations_eV": 3.11, "polarisation_of_plasmon_and_onset": "in the direction in which the crystal conducts best", "lowest_plasmon_eV": 11.84, "interband_onset_eV": null, "reflectance_percent": {"450 nm": 44, "550 nm": 42, "633 nm": 49, "650 nm": 51}, "permittivity_at_633_nm": {"ε1": -2.1, "ε2": 12}, "dip_in_reflectance": {"wavelength_nm": 540, "reflectance_percent": 42}, "interband_ε2": {"0.5 eV": 53, "0.75 eV": 38, "1 eV": 25, "1.25 eV": 22, "1.5 eV": 21, "2 eV": 11, "3 eV": 12, "5 eV": 8.3}, "plasmonic_quality_−ε1/ε2_at_633_nm": 0.18, "colour_CIELAB": {"L*": 72, "a*": 4, "b*": -1, "C*": 5}, "sunlight_absorbed_by_an_opaque_piece_percent": 45, "daylight_through_a_10_nm_film_percent": 36, "width_of_hyperbolic_range_eV": 0.0, "absorption_of_a_small_sphere_in_water_um2_per_um3": {"400 to 700 nm": 19, "700 to 1350 nm": 6.8}, "mean_interband_ε2_from_800_to_2500_nm": 30}, "ground_state": {"method": "r²SCAN+rVV10", "program": "dft", "energy_above_hull_meV_per_atom": 8, "magnetic_order": "none"}, "notes_on_the_results": {"notes": ["The free electrons' plasma energy is 4.00 eV (4.4 along b, 4.4 along a and 3.1 along c). The plasmon is given for light polarised in the direction in which the crystal conducts best. That polarisation's ε₁ first rises through zero at 2.20 eV, but with an ε₂ of 13 that is too damped to count as a plasmon. The lowest zero that is sharp, or has little loss, is the plasmon at 11.84 eV.", "For light polarised in the direction in which the crystal conducts best, the ε₂ of the transitions between bands is already over 1 at 0.3 eV, the lowest energy that is looked at, so no onset is given. A clear window, in which it stays under 1 just above the plasmon, is looked for only where the plasmon lies under 5 eV.", "At 633 nm, depending on the polarisation, the reflectance runs from 46 to 51%, a contrast of 5 points.", "The absorption of a small sphere of it in water has no strong, clear peak between 0.5 and 5 eV, but rises to 55 μm² per μm³ by 5 eV. The sphere's plasmon needs ε₁ near −3.5 and a small ε₂.", "From 2.33 eV to 3.70 eV, ε₁ is negative for one polarisation and positive for another, and that is the widest of several such stretches. But to count as hyperbolic it has to be larger in size than ε₂ in both, and no such range is 0.05 eV wide. Within that stretch it comes nearest at 2.99 eV, where ε is −2.5 + 11i along a and 2.9 + 13i along c.", "The remaining notes are on the crystal's structure and ground state.", "The crystal's structure is within 0.1 Å of space group P4/nmm."]}, "run_times": {"this_property": ["r²SCAN+rVV10 single point with independent-particle optics (10 atoms, 252 k-points, 126-point k-mesh for the optics, 170 bands, k·p interpolation between the k-points): 51 s on 16 vCPUs (AMD EPYC)."]}}